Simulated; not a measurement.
{"formula": "Te2O5", "space_group": "P2_1", "property": "core-level binding energy in X-ray photoemission", "of": {"line": "O 1s"}, "method": {"name": "HSE06 without the valence electrons' spin–orbit coupling, with a core electron taken out of one atom in a supercell of 56 atoms, and the valence electrons relaxed (ΔSCF)", "program": "dft", "known_error": "In our tests without moments, this calculation in HSE06 missed 25 measured lines of B to Ti by 0.45 eV on average, mostly on the low side."}, "notes": ["The hole leaves the supercell charged. The DFT code adds 0.52 eV for its periodic images, with the electrons' permittivity of 3.7 to 4.8 that it gives in r²SCAN.", "Counted from the valence band's top, an energy tells as much of that top as of the atom's charge, and a spectrum that is counted from the Fermi level would lie higher.", "The sites of O are numbered as the structure lists them, and a value without a site is the mean over its atoms.", "The energies are the calculation's own, with no measured line to set their scale. In the supercell, the DFT code's search for a lower state of the electrons was off. Satellites, vibrations and surfaces are left out.", "The remaining notes are on the crystal's structure and ground state.", "The gap in r²SCAN is typically 20 to 30% too narrow, by our tests."], "structure": {"cell": {"a": 5.411, "b": 4.73, "c": 8.029, "beta": 103.83}, "sites": [["Te", "2a", 0.1378, 0, 0.3785], ["Te", "2a", 0.2562, 0.3866, 0.0106], ["O", "2a", 0.0336, 0.6477, 0.0966], ["O", "2a", 0.1223, 0.3467, 0.4885], ["O", "2a", 0.1676, 0.5798, 0.7932], ["O", "2a", 0.333, 0.2078, 0.2238], ["O", "2a", 0.4692, 0.1464, 0.9085]], "relaxed_in": "r²SCAN", "starting_structure": "a measured one from the Crystallography Open Database"}, "values": {"binding_energy_from_the_valence_band_top_eV": 527.52, "binding_energy_from_the_valence_band_top_by_site_eV": {"O1": 527.67, "O2": 527.24, "O3": 527.81, "O4": 527.22, "O5": 527.67}, "counted_from": "the valence band's top"}, "ground_state": {"method": "r²SCAN", "program": "dft", "energy_above_hull_meV_per_atom": 0, "magnetic_order": "none"}, "notes_on_the_results": {"notes": ["The same calculation in plain r²SCAN gives a mean of 528.74 eV. Part of that difference is the core's own, and alike in all of the element's crystals."]}, "run_times": {"this_property": ["HSE06 single point (14 atoms, 24 k-points): 20 s on 16 vCPUs (AMD EPYC).", "r²SCAN DFPT permittivity and Born charges with their ground state (14 atoms, 90 k-points, 90-point k-mesh for the density and further k-points of its own for the field's response): 14 s on 16 vCPUs (AMD EPYC).", "pydefect, image-charge correction: 2 s on 4 vCPUs (AMD EPYC).", "HSE06 ΔSCF core-level binding energy from a ground state and a spin-polarised core-hole run, 5 runs (56 atoms, 6 k-points): 26 to 30 min each on 16 vCPUs (AMD EPYC), summing to 2.3 h.", "r²SCAN single point (14 atoms, 24 k-points): 11 s on 4 vCPUs (AMD EPYC).", "r²SCAN ΔSCF core-level binding energy from a ground state and a spin-polarised core-hole run, 5 runs (56 atoms, 6 k-points): 47 to 60 s each on 16 vCPUs (AMD EPYC), summing to 4.3 min.", "Together these used 39 vCPU-hours."]}}